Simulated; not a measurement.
{"formula": "Ba10As4O3", "space_group": "I4/mmm", "property": "plasma frequency and Fermi velocity", "method": {"name": "r²SCAN+rVV10", "program": "The DFT code and BoltzTraP2 26.3.1", "known_error": "In our tests on 28 metals, its plasma frequencies missed the measured ones by 13% in the median and were mostly too high, most of all in the magnets Fe and FeSn, at 1.7 and 2.6 times the measured."}, "notes": ["BoltzTraP2 interpolated the bands from 273 irreducible k-points. The sums over the Fermi surface are at 300 K, without spin–orbit coupling. The plasma frequency is Drude's, unscreened. All electrons are taken to have one mean free path λ, which isn't calculated. Correlations that make electrons heavier are left out."], "values": {"plasma_frequency_eV": 2.17, "rms_fermi_velocity_1e5_m_per_s": 3.49, "resistivity_times_mean_free_path_1e-16_ohm_m2": 39.2, "lowest_plasma_frequency_eV": 1.06, "highest_plasma_frequency_eV": 2.54, "resistivity_times_mean_free_path_along_best_axis_1e-16_ohm_m2": 28.8, "resistivity_times_mean_free_path_along_worst_axis_1e-16_ohm_m2": 142}, "structure": {"cell": {"a": 5.236, "c": 37.802}, "sites": [["Ba", "4c", 0, 0.5, 0], ["Ba", "4e", 0, 0, 0.0698], ["Ba", "4e", 0, 0, 0.217], ["Ba", "8g", 0, 0.5, 0.1401], ["As", "4e", 0, 0, 0.3032], ["As", "4e", 0, 0, 0.4322], ["O", "2a", 0, 0, 0], ["O", "4e", 0, 0, 0.1424]], "relaxed_in": "r²SCAN+rVV10", "starting_structure": "a calculated one from the Alexandria database"}, "ground_state": {"method": "r²SCAN+rVV10", "program": "dft", "energy_above_hull_meV_per_atom": 61, "magnetic_order": "none"}, "notes_on_the_results": {"notes": ["The plasma frequency is 2.54 eV in the ab plane and 1.06 along c, with a root mean square of 2.17. On their own k-mesh, these sums have 0.45 states per eV and atom at the Fermi level.", "The resistivity times λ is 28.8 × 10⁻¹⁶ Ω m² in the ab plane and 142 along c, with a harmonic mean of 39.2."]}, "run_times": {"this_property": ["r²SCAN+rVV10 single point with band energies, 7 runs (17 atoms, 128 k-points): from 10 s (bands at 30 k-points) to 92 s (bands at 320 k-points) on 16 vCPUs, summing to 5.3 min.", "BoltzTraP2, band interpolation and Boltzmann transport, 4 runs (17 atoms, 11 bands): from 3 s (132 irreducible k-points) to 5 s (273 irreducible k-points) on 4 vCPUs (AMD EPYC), summing to 16 s.", "Together these used 87 vCPU-minutes."]}}